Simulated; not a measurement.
{"formula": "C14H12F2MgO6", "space_group": "P2_1/c", "property": "Bader charges", "method": {"name": "r²SCAN+rVV10, with Bader's analysis of the density", "program": "our DFT code", "known_error": "In our tests on over 100 crystals, our DFT code's and VASP's mean charges of an element differed by 0.01 e in the median, and by about 0.3 e at most, in perchlorates, where our DFT code's match a calculation with all the electrons."}, "notes": ["Sites are numbered by element in the order of the structure's list, and are given only where an element's atoms differ by 0.05 e or more.", "A Bader charge is not an oxidation state: in a salt it's usually smaller, and in an alloy it also counts how the atoms share the space.", "Our own script averages the atoms' charges, and gives any maximum of the density on a bond between two like atoms of a non-metal or metalloid to those atoms.", "The remaining notes are on the crystal's structure and ground state.", "The gap in r²SCAN+rVV10 is typically 20 to 30% too narrow, by our tests."], "values": {"mean_charges_e": {"Mg": 1.78, "H": 0.27, "C": 0.31, "O": -1.32, "F": -0.7}, "charges_of_unlike_sites_e": {"H1": 0.63, "H2": 0.63, "H3": 0.1, "H4": 0.08, "H5": 0.08, "H6": 0.08, "C1": 1.69, "C2": 0.0, "C3": -0.01, "C4": -0.01, "C5": 0.02, "C6": 0.02, "C7": 0.46}, "mean_basin_volumes_Å3": {"Mg": 4.6, "H": 5.2, "C": 9.8, "O": 15.9, "F": 16.5}}, "structure": {"cell": {"a": 14.773, "b": 6.618, "c": 7.112, "beta": 100.89}, "sites": [["Mg", "2a", 0, 0, 0], ["H", "4e", 0.0306, 0.143, 0.4038], ["H", "4e", 0.0747, 0.1289, 0.621], ["H", "4e", 0.2085, 0.1208, 0.9164], ["H", "4e", 0.2522, 0.0162, 0.3881], ["H", "4e", 0.3735, 0.1666, 0.08], ["H", "4e", 0.4163, -0.0293, 0.561], ["C", "4e", 0.1254, 0.7298, 0.287], ["C", "4e", 0.2217, 0.7005, 0.3893], ["C", "4e", 0.2549, 0.5073, 0.4438], ["C", "4e", 0.2794, 0.6322, 0.9308], ["C", "4e", 0.3455, 0.4807, 0.5353], ["C", "4e", 0.3699, 0.6559, 0.0251], ["C", "4e", 0.4008, 0.6506, 0.5738], ["O", "4e", 0.0649, 0.2207, 0.5116], ["O", "4e", 0.0687, 0.5816, 0.2813], ["O", "4e", 0.103, 0.6035, 0.7092], ["F", "4e", 0.4887, 0.6265, 0.6662]], "relaxed_in": "r²SCAN+rVV10", "starting_structure": "a measured one from the Crystallography Open Database"}, "ground_state": {"method": "r²SCAN+rVV10", "program": "our DFT code", "energy_above_hull_meV_per_atom": 216, "magnetic_order": "none"}, "notes_on_the_results": {"notes": ["The basins leave out 3% of the cell, where the density is under 0.001 electrons per bohr³."]}, "run_times": {"this_property": ["Our DFT code, r²SCAN+rVV10 single point with Bader charges (70 atoms, 60 k-points): 37 s on 16 vCPUs (AMD EPYC)."]}}